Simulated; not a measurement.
{"formula": "SrNb2O6", "space_group": "P6_3/mcm", "property": "electronic permittivity and Born charges", "method": {"name": "HSE06 perturbation theory, with the ions held, on the structure from r²SCAN", "program": "dft", "known_error": "In our tests of HSE06 on 19 crystals without moments, the electronic permittivity was typically 2% from the measured one, and at worst 35% too low."}, "notes": ["The indices and the reflectance, at normal incidence, hold well below the gap and above the vibrations, and the polarisability is by Clausius and Mossotti's relation. A single permittivity is a mean over directions, and the single index and the reflectance follow from the mean electronic permittivity. The principal indices are listed lowest first, and the birefringence is their spread.", "Tensors have x along a and y in the plane of a and b, and a Born tensor is that of the atom at its site's listed position, with a row for each direction of the field.", "The remaining notes are on the crystal's structure and ground state.", "In a wide-gap oxide of Ti, V, Nb, Ta, Mo or W, the gap in r²SCAN is typically 0 to 15% below the measured edge of absorption, by our tests."], "caution": "Some of these results are doubtful; see the notes after them.", "values": {"electronic_permittivity": 3.86, "refractive_index": 1.97, "principal_refractive_indices": [1.732, 2.072, 2.072], "birefringence": 0.339, "reflectance_below_the_gap": 0.106, "electronic_polarisability_Å3_per_formula_unit": 15.2, "electronic_permittivity_tensor": [[4.29, 0, 0], [0, 4.29, 0], [0, 0, 3.0]], "born_charges_e": [{"site": "Sr", "mean": 2.76, "tensor": [[2.49, 0, 0], [0, 2.49, 0], [0, 0, 3.3]]}, {"site": "Nb", "mean": 6.05, "tensor": [[7.44, 0, 0], [0, 7.44, 0], [0, 0, 3.28]]}, {"site": "O", "mean": -2.48, "tensor": [[-1.61, 0, 0.64], [0, -4.18, 0], [0.61, 0, -1.64]]}]}, "structure": {"cell": {"a": 5.301, "c": 10.715}, "sites": [["Sr", "2a", 0, 0, 0.25], ["Nb", "4d", "1/3", "2/3", 0], ["O", "12k", 0.3802, 0, 0.1023]], "relaxed_in": "r²SCAN", "starting_structure": "a calculated one from the Open Quantum Materials Database"}, "ground_state": {"method": "r²SCAN", "program": "dft", "energy_above_hull_meV_per_atom": 39, "magnetic_order": "none"}, "notes_on_the_results": {"notes": ["The structure's stability wasn't tested in HSE06. In r²SCAN a vibration at Γ is imaginary, at 103i cm⁻¹.", "The remaining notes are on the crystal's structure and ground state.", "The crystal lies 39 meV per atom above another structure of this formula, a measured one (COD 1530911) in space group P2_1/c."]}, "run_times": {"this_property": ["HSE06 single point (18 atoms, 18 k-points): 10 s on 16 vCPUs (AMD EPYC).", "HSE06 DFPT permittivity and Born charges with their ground state (18 atoms, 18 k-points, further k-points of its own for the field's response): 80 s on 16 vCPUs (Intel Xeon).", "Together these used 24 vCPU-minutes."]}}